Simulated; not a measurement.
{"formula": "C22H10Cl2F2O4", "space_group": "P2_1/c", "property": "Bader charges", "method": {"name": "r²SCAN+rVV10, with Bader's analysis of the density", "program": "our DFT code", "known_error": "In our tests on over 100 crystals, our DFT code's and VASP's mean charges of an element differed by 0.01 e in the median, and by about 0.3 e at most, in perchlorates, where our DFT code's match a calculation with all the electrons."}, "notes": ["Sites are numbered by element in the order of the structure's list, and are given only where an element's atoms differ by 0.05 e or more.", "A Bader charge is not an oxidation state: in a salt it's usually smaller, and in an alloy it also counts how the atoms share the space.", "Our own script averages the atoms' charges, and gives any maximum of the density on a bond between two like atoms of a non-metal or metalloid to those atoms.", "The remaining notes are on the crystal's structure and ground state.", "In a crystal of molecules, the gap in r²SCAN+rVV10 was typically 35 to 45% narrower than by G₀W₀ in our tests."], "values": {"mean_charges_e": {"C": 0.25, "H": 0.1, "O": -1.15, "Cl": -0.26, "F": -0.69}, "charges_of_unlike_sites_e": {"C1": 0.01, "C2": 1.62, "C3": 0.04, "C4": 0.0, "C5": 0.6, "C6": -0.01, "C7": 0.01, "C8": 0.0, "C9": -0.01, "C10": 0.48, "C11": 0.01, "O1": -1.21, "O2": -1.08}, "mean_basin_volumes_Å3": {"C": 9.4, "H": 6.0, "O": 16.2, "Cl": 30.1, "F": 16.3}}, "structure": {"cell": {"a": 12.709, "b": 5.993, "c": 11.513, "beta": 97.12}, "sites": [["C", "4e", 0.0073, 0.1831, 0.0687], ["C", "4e", 0.0389, 0.1292, 0.6474], ["C", "4e", 0.0933, 0.627, 0.4839], ["C", "4e", 0.0978, 0.0618, 0.0535], ["C", "4e", 0.1915, 0.1777, 0.1194], ["C", "4e", 0.2387, 0.667, 0.7379], ["C", "4e", 0.2674, 0.0439, 0.2021], ["C", "4e", 0.3072, 0.7114, 0.3175], ["C", "4e", 0.3648, 0.1347, 0.248], ["C", "4e", 0.4029, 0.6935, 0.8616], ["C", "4e", 0.4334, 0.0172, 0.3288], ["H", "4e", 0.1622, 0.7258, 0.4705], ["H", "4e", 0.1623, 0.7378, 0.7056], ["H", "4e", 0.2866, 0.5463, 0.3455], ["H", "4e", 0.3874, 0.2015, 0.7203], ["H", "4e", 0.5085, 0.0875, 0.3666], ["O", "4e", 0.0124, 0.0204, 0.3188], ["O", "4e", 0.1464, 0.1451, 0.6804], ["Cl", "4e", 0.2638, 0.1873, 0.5099], ["F", "4e", 0.4688, 0.6903, 0.4395]], "relaxed_in": "r²SCAN+rVV10", "starting_structure": "a measured one from the Crystallography Open Database"}, "ground_state": {"method": "r²SCAN+rVV10", "program": "our DFT code", "energy_above_hull_meV_per_atom": 281, "magnetic_order": "none"}, "notes_on_the_results": {"notes": ["The basins leave out 2% of the cell, where the density is under 0.001 electrons per bohr³."]}, "run_times": {"this_property": ["Our DFT code, r²SCAN+rVV10 single point with Bader charges (80 atoms, 48 k-points): 83 s on 16 vCPUs (Intel Xeon)."]}}